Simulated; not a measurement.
{"formula": "HfCrRuGa", "space_group": "F-43m", "property": "magnetocrystalline anisotropy and orbital moments", "method": {"name": "r²SCAN with spin–orbit coupling, by second variation with a local stand-in for r²SCAN's exchange–correlation kernel in the spins' response", "program": "dft", "known_error": "We haven't tested its orbital moments against measurements."}, "notes": ["Orbital moments are means over a site's atoms, within atomic spheres, in second variation, and positive where parallel to the atom's spin.", "The finest k-mesh has 729 points, with 47 empty bands and a smearing of 0.1 eV.", "The remaining notes are on the crystal's structure and ground state.", "r²SCAN puts the magnetic metals Cr, Fe and Co too low in energy beside many of their compounds, so one that has been made can seem unstable, most of all where that element is among its competing phases.", "r²SCAN can give a metal moments that are too large, or that the real one lacks, and can choose the wrong order."], "structure": {"cell": {"a": 6.263}, "sites": [["Hf", "4a", 0, 0, 0], ["Cr", "4c", 0.25, 0.25, 0.25], ["Ru", "4d", 0.75, 0.75, 0.75], ["Ga", "4b", 0.5, 0.5, 0.5]], "relaxed_in": "r²SCAN", "starting_structure": "a calculated one from the Open Quantum Materials Database"}, "values": {"anisotropy_constant_MJ_per_m3": null, "spin_magnetisation_T": 0.57, "orbital_moments_μB": {"spins along a": {"Hf": -0.017, "Cr": -0.041, "Ru": 0.01}}}, "ground_state": {"method": "r²SCAN", "program": "dft", "energy_above_hull_meV_per_atom": 41, "magnetic_order": "ferromagnetic"}, "notes_on_the_results": {"notes": ["Spin–orbit coupling is added to the collinear state by second variation. In r²SCAN the spin moments within atomic spheres are Hf −0.09, Cr 3.09, Ru −0.04, Ga −0.07 μB.", "The crystal and its order are cubic, so to second order in the coupling no direction is favoured. The fourth-order constant that is left isn't calculated. In a metal it is usually some hundredths of a MJ/m³, but can be much more where an atom has a large orbital moment."]}, "run_times": {"this_property": ["r²SCAN single point with force-theorem magnetic anisotropy (4 atoms, 9×9×9 k-mesh, spin-polarised): 22 s on 4 vCPUs (AMD EPYC)."]}}